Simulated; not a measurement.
{"formula": "Y2CBr2", "space_group": "P-3m1", "property": "band gap", "method": {"name": "HSE06, without phonons or spin–orbit coupling, but for the values that name the coupling", "program": "dft", "known_error": "In our tests on 150 semiconductors to which it gave 1 to 4 eV, HSE06 missed the measured gap by 0.3 eV on average, and was up to about 1 eV too narrow in ionic ones."}, "values": {"band_gap_eV": 1.54, "gap_type": "indirect", "valence_top_at": "Γ", "conduction_bottom_at": "M", "least_direct_gap_eV": 1.65, "least_direct_gap_at": "M", "band_gap_with_spin_orbit_eV": 1.5}, "structure": {"cell": {"a": 3.75, "c": 9.727}, "sites": [["Y", "2d", "1/3", "2/3", 0.1369], ["C", "1a", 0, 0, 0], ["Br", "2d", "1/3", "2/3", 0.6658]], "relaxed_in": "r²SCAN+rVV10", "starting_structure": "a calculated one, made by putting other elements into a structure from the Materials Project or the Crystallography Open Database and relaxing it with the learned potential PET-OMat"}, "ground_state": {"method": "r²SCAN+rVV10", "program": "dft", "energy_above_hull_meV_per_atom": 0, "band_gap_eV": 1.11, "magnetic_order": "none"}, "notes_on_the_results": {"notes": ["The gap with spin–orbit coupling is HSE06's, less the 0.04 eV that the coupling takes from the gap in r²SCAN on this structure."]}, "run_times": {"this_property": ["HSE06 single point with band energies (5 atoms, 144 k-points, bands at 4 k-points): 11 s on 16 vCPUs (Intel Xeon).", "r²SCAN single point, 2 runs (5 atoms): 5 s (72 k-points) and 8 s (400 k-points) on 4 vCPUs (Intel Xeon).", "r²SCAN single point with band energies, 3 runs (5 atoms, 72 k-points): from 5 s (bands at 27 k-points) to 10 s (bands at 99 k-points) on 4 vCPUs (Intel Xeon), summing to 21 s.", "r²SCAN+SOC single point with band energies (5 atoms, 72 k-points, with a search for the band edges over many further k-points): 9 s on 16 vCPUs (Intel Xeon).", "Together these used 7.6 vCPU-minutes.", "Of these, the runs added for a study of the band edges with spin–orbit coupling (methods run: r²SCAN, r²SCAN+SOC) used 4.7 vCPU-minutes.", "A calculation may also rest on runs that weren't added for it."]}}